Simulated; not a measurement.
{"series": "insertion in a surface bond, as the crystal changes (reaction: InCH₃(g) + H* → InH(CH₃)*; face: (0001); cover of the other sites: H)", "what_changes": "the crystal", "about": "These values are gathered from the members' own records, and the series may have further members that aren't given here. A pair of members is compared in the methods that have both. The methods disagree on it if two put it in opposite orders, each by more than any stated margin, and it's otherwise too close to tell if one is within that margin. Signs are counted likewise. A percentage is null where the mean size is within the margin. Agreement between methods doesn't show that they're right.", "quantities": [{"quantity": "the barrier from the lowest earlier minimum on the surface to the saddle, in eV", "methods_and_checks": ["Plane-wave PAW DFT on slabs in the DFT code, with no zero-point terms. A learned potential proposed the structures, r²SCAN+rVV10 converged them, and any other method is a single point on those. This sort of step hasn't been checked against measurements. Where 17 of our saddles' energies from the gas were set against experiments, mostly for small molecules on silicon and metals, r²SCAN+rVV10 was off by 0.38 eV on average (70% of their mean size), and too low in 16. On the same structures the error was 0.30 eV (55%) in rev-vdW-DF2, 0.28 eV (51%) in RPBE. RPBE has no dispersion term, so can put a state that dispersion binds, as it does a large adsorbed molecule, far too high. The methods' agreement is therefore also counted without it."], "members": [{"member": "AlN, at a surface Al atom, with one top atom in four uncovered", "note": "Its own record lists a doubt.", "r²SCAN+rVV10": 1.7, "HSE06-D3(BJ)": 1.76, "rev-vdW-DF2": 1.64, "RPBE": 1.64, "ωB97M-V": 1.85}, {"member": "GaN, at a surface Ga atom, with one top atom in four uncovered", "note": "Its own record lists a doubt.", "r²SCAN+rVV10": 1.71, "HSE06-D3(BJ)": 1.75, "rev-vdW-DF2": 1.56, "RPBE": 1.55, "ωB97M-V": 1.9}, {"member": "InN, at a surface In atom, with one top atom in four uncovered", "note": "No stable product was found."}], "agreement": {"margin": 0.03, "all methods but RPBE": {"on_each_member's_sign": {"agree": 2, "disagree": 0}, "on_each_pair's_order": {"agree": 0, "disagree": 1}}, "all methods": {"on_each_member's_sign": {"agree": 2, "disagree": 0}, "on_each_pair's_order": {"agree": 0, "disagree": 1}}, "HSE06-D3(BJ) against r²SCAN+rVV10": {"on_each_member's_sign": {"agree": 2, "disagree": 0}, "on_each_pair's_order": {"agree": 0, "disagree": 0, "too_close_to_tell": 1}, "mean_difference": 0.05, "mean_absolute_difference_as_percent_of_the_mean_size": 2.9, "mean_absolute_difference_in_changes_between_members_as_percent_of_their_mean_size": null}, "rev-vdW-DF2 against r²SCAN+rVV10": {"on_each_member's_sign": {"agree": 2, "disagree": 0}, "on_each_pair's_order": {"agree": 0, "disagree": 0, "too_close_to_tell": 1}, "mean_difference": -0.105, "mean_absolute_difference_as_percent_of_the_mean_size": 6.2, "mean_absolute_difference_in_changes_between_members_as_percent_of_their_mean_size": null}, "ωB97M-V against r²SCAN+rVV10": {"on_each_member's_sign": {"agree": 2, "disagree": 0}, "on_each_pair's_order": {"agree": 0, "disagree": 0, "too_close_to_tell": 1}, "mean_difference": 0.17, "mean_absolute_difference_as_percent_of_the_mean_size": 10.0, "mean_absolute_difference_in_changes_between_members_as_percent_of_their_mean_size": null}, "RPBE against r²SCAN+rVV10": {"on_each_member's_sign": {"agree": 2, "disagree": 0}, "on_each_pair's_order": {"agree": 0, "disagree": 0, "too_close_to_tell": 1}, "mean_difference": -0.11, "mean_absolute_difference_as_percent_of_the_mean_size": 6.5, "mean_absolute_difference_in_changes_between_members_as_percent_of_their_mean_size": null}}}, {"quantity": "the largest rise on the whole way from the reactants to the products, any desorption included, in eV", "methods_and_checks": ["Plane-wave PAW DFT on slabs in the DFT code, with no zero-point terms. A learned potential proposed the structures, r²SCAN+rVV10 converged them, and any other method is a single point on those. This sort of step hasn't been checked against measurements. Where 17 of our saddles' energies from the gas were set against experiments, mostly for small molecules on silicon and metals, r²SCAN+rVV10 was off by 0.38 eV on average (70% of their mean size), and too low in 16. On the same structures the error was 0.30 eV (55%) in rev-vdW-DF2, 0.28 eV (51%) in RPBE. RPBE has no dispersion term, so can put a state that dispersion binds, as it does a large adsorbed molecule, far too high. The methods' agreement is therefore also counted without it."], "members": [{"member": "AlN, at a surface Al atom, with one top atom in four uncovered", "note": "Its own record lists a doubt.", "r²SCAN+rVV10": 1.7, "HSE06-D3(BJ)": 1.76, "rev-vdW-DF2": 1.64, "RPBE": 1.64, "ωB97M-V": 1.85}, {"member": "GaN, at a surface Ga atom, with one top atom in four uncovered", "note": "Its own record lists a doubt.", "r²SCAN+rVV10": 1.71, "HSE06-D3(BJ)": 1.75, "rev-vdW-DF2": 1.56, "RPBE": 1.55, "ωB97M-V": 1.9}, {"member": "InN, at a surface In atom, with one top atom in four uncovered", "note": "No stable product was found."}], "agreement": {"margin": 0.03, "all methods but RPBE": {"on_each_member's_sign": {"agree": 2, "disagree": 0}, "on_each_pair's_order": {"agree": 0, "disagree": 1}}, "all methods": {"on_each_member's_sign": {"agree": 2, "disagree": 0}, "on_each_pair's_order": {"agree": 0, "disagree": 1}}, "HSE06-D3(BJ) against r²SCAN+rVV10": {"on_each_member's_sign": {"agree": 2, "disagree": 0}, "on_each_pair's_order": {"agree": 0, "disagree": 0, "too_close_to_tell": 1}, "mean_difference": 0.05, "mean_absolute_difference_as_percent_of_the_mean_size": 2.9, "mean_absolute_difference_in_changes_between_members_as_percent_of_their_mean_size": null}, "rev-vdW-DF2 against r²SCAN+rVV10": {"on_each_member's_sign": {"agree": 2, "disagree": 0}, "on_each_pair's_order": {"agree": 0, "disagree": 0, "too_close_to_tell": 1}, "mean_difference": -0.105, "mean_absolute_difference_as_percent_of_the_mean_size": 6.2, "mean_absolute_difference_in_changes_between_members_as_percent_of_their_mean_size": null}, "ωB97M-V against r²SCAN+rVV10": {"on_each_member's_sign": {"agree": 2, "disagree": 0}, "on_each_pair's_order": {"agree": 0, "disagree": 0, "too_close_to_tell": 1}, "mean_difference": 0.17, "mean_absolute_difference_as_percent_of_the_mean_size": 10.0, "mean_absolute_difference_in_changes_between_members_as_percent_of_their_mean_size": null}, "RPBE against r²SCAN+rVV10": {"on_each_member's_sign": {"agree": 2, "disagree": 0}, "on_each_pair's_order": {"agree": 0, "disagree": 0, "too_close_to_tell": 1}, "mean_difference": -0.11, "mean_absolute_difference_as_percent_of_the_mean_size": 6.5, "mean_absolute_difference_in_changes_between_members_as_percent_of_their_mean_size": null}}}, {"quantity": "the saddle's energy from the gas, in eV", "methods_and_checks": ["Plane-wave PAW DFT on slabs in the DFT code, with no zero-point terms. A learned potential proposed the structures, r²SCAN+rVV10 converged them, and any other method is a single point on those. This sort of step hasn't been checked against measurements. Where 17 of our saddles' energies from the gas were set against experiments, mostly for small molecules on silicon and metals, r²SCAN+rVV10 was off by 0.38 eV on average (70% of their mean size), and too low in 16. On the same structures the error was 0.30 eV (55%) in rev-vdW-DF2, 0.28 eV (51%) in RPBE. RPBE has no dispersion term, so can put a state that dispersion binds, as it does a large adsorbed molecule, far too high. The methods' agreement is therefore also counted without it."], "members": [{"member": "AlN, at a surface Al atom, with one top atom in four uncovered", "note": "Its own record lists a doubt.", "r²SCAN+rVV10": -1.04, "HSE06-D3(BJ)": -1.1, "rev-vdW-DF2": -0.74, "RPBE": -0.21, "ωB97M-V": -0.77}, {"member": "GaN, at a surface Ga atom, with one top atom in four uncovered", "note": "Its own record lists a doubt.", "r²SCAN+rVV10": -0.65, "HSE06-D3(BJ)": -0.67, "rev-vdW-DF2": -0.43, "RPBE": 0.16, "ωB97M-V": -0.31}, {"member": "InN, at a surface In atom, with one top atom in four uncovered", "note": "No stable product was found."}], "agreement": {"margin": 0.03, "all methods but RPBE": {"on_each_member's_sign": {"agree": 2, "disagree": 0}, "on_each_pair's_order": {"agree": 1, "disagree": 0}}, "all methods": {"on_each_member's_sign": {"agree": 1, "disagree": 1}, "on_each_pair's_order": {"agree": 1, "disagree": 0}}, "HSE06-D3(BJ) against r²SCAN+rVV10": {"on_each_member's_sign": {"agree": 2, "disagree": 0}, "on_each_pair's_order": {"agree": 1, "disagree": 0}, "mean_difference": -0.04, "mean_absolute_difference_as_percent_of_the_mean_size": 4.7, "mean_absolute_difference_in_changes_between_members_as_percent_of_their_mean_size": 10.3}, "rev-vdW-DF2 against r²SCAN+rVV10": {"on_each_member's_sign": {"agree": 2, "disagree": 0}, "on_each_pair's_order": {"agree": 1, "disagree": 0}, "mean_difference": 0.26, "mean_absolute_difference_as_percent_of_the_mean_size": 30.8, "mean_absolute_difference_in_changes_between_members_as_percent_of_their_mean_size": 20.5}, "ωB97M-V against r²SCAN+rVV10": {"on_each_member's_sign": {"agree": 2, "disagree": 0}, "on_each_pair's_order": {"agree": 1, "disagree": 0}, "mean_difference": 0.305, "mean_absolute_difference_as_percent_of_the_mean_size": 36.1, "mean_absolute_difference_in_changes_between_members_as_percent_of_their_mean_size": 17.9}, "RPBE against r²SCAN+rVV10": {"on_each_member's_sign": {"agree": 1, "disagree": 1}, "on_each_pair's_order": {"agree": 1, "disagree": 0}, "mean_difference": 0.82, "mean_absolute_difference_as_percent_of_the_mean_size": 97.0, "mean_absolute_difference_in_changes_between_members_as_percent_of_their_mean_size": 5.1}}}, {"quantity": "the adsorption energy, in eV", "methods_and_checks": ["Plane-wave PAW DFT on slabs in the DFT code, with no zero-point terms. A learned potential proposed the structures, r²SCAN+rVV10 converged them, and any other method is a single point on those. This sort of step hasn't been checked against measurements. Where 17 of our saddles' energies from the gas were set against experiments, mostly for small molecules on silicon and metals, r²SCAN+rVV10 was off by 0.38 eV on average (70% of their mean size), and too low in 16. On the same structures the error was 0.30 eV (55%) in rev-vdW-DF2, 0.28 eV (51%) in RPBE. RPBE has no dispersion term, so can put a state that dispersion binds, as it does a large adsorbed molecule, far too high. The methods' agreement is therefore also counted without it."], "members": [{"member": "AlN, at a surface Al atom, with one top atom in four uncovered", "note": "Its own record lists a doubt.", "r²SCAN+rVV10": -2.74, "HSE06-D3(BJ)": -2.86, "rev-vdW-DF2": -2.38, "RPBE": -1.86, "ωB97M-V": -2.62}, {"member": "GaN, at a surface Ga atom, with one top atom in four uncovered", "note": "Its own record lists a doubt.", "r²SCAN+rVV10": -2.35, "HSE06-D3(BJ)": -2.42, "rev-vdW-DF2": -1.98, "RPBE": -1.39, "ωB97M-V": -2.21}, {"member": "InN, at a surface In atom, with one top atom in four uncovered", "r²SCAN+rVV10": -2.39, "HSE06-D3(BJ)": -2.42, "rev-vdW-DF2": -1.99, "RPBE": -1.43, "ωB97M-V": -2.21}], "agreement": {"margin": 0.03, "all methods but RPBE": {"on_each_member's_sign": {"agree": 3, "disagree": 0}, "on_each_pair's_order": {"agree": 2, "disagree": 0, "too_close_to_tell": 1}}, "all methods": {"on_each_member's_sign": {"agree": 3, "disagree": 0}, "on_each_pair's_order": {"agree": 2, "disagree": 0, "too_close_to_tell": 1}}, "HSE06-D3(BJ) against r²SCAN+rVV10": {"on_each_member's_sign": {"agree": 3, "disagree": 0}, "on_each_pair's_order": {"agree": 2, "disagree": 0, "too_close_to_tell": 1}, "mean_difference": -0.0733, "mean_absolute_difference_as_percent_of_the_mean_size": 2.9, "mean_absolute_difference_in_changes_between_members_as_percent_of_their_mean_size": 23.1}, "rev-vdW-DF2 against r²SCAN+rVV10": {"on_each_member's_sign": {"agree": 3, "disagree": 0}, "on_each_pair's_order": {"agree": 2, "disagree": 0, "too_close_to_tell": 1}, "mean_difference": 0.377, "mean_absolute_difference_as_percent_of_the_mean_size": 15.1, "mean_absolute_difference_in_changes_between_members_as_percent_of_their_mean_size": 10.3}, "ωB97M-V against r²SCAN+rVV10": {"on_each_member's_sign": {"agree": 3, "disagree": 0}, "on_each_pair's_order": {"agree": 2, "disagree": 0, "too_close_to_tell": 1}, "mean_difference": 0.147, "mean_absolute_difference_as_percent_of_the_mean_size": 5.9, "mean_absolute_difference_in_changes_between_members_as_percent_of_their_mean_size": 15.4}, "RPBE against r²SCAN+rVV10": {"on_each_member's_sign": {"agree": 3, "disagree": 0}, "on_each_pair's_order": {"agree": 3, "disagree": 0}, "mean_difference": 0.933, "mean_absolute_difference_as_percent_of_the_mean_size": 37.4, "mean_absolute_difference_in_changes_between_members_as_percent_of_their_mean_size": 20.5}}}]}